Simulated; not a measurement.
{"formula": "HfTiSi2", "space_group": "Pmn2_1", "property": "Bader charges", "method": {"name": "r²SCAN, with Bader's analysis of the density", "program": "our DFT code", "known_error": "In our tests on over 100 crystals, our DFT code's and VASP's mean charges of an element differed by 0.01 e in the median, and by about 0.3 e at most, in perchlorates, where our DFT code's match a calculation with all the electrons."}, "notes": ["Sites are numbered by element in the order of the structure's list, and are given only where an element's atoms differ by 0.05 e or more.", "A Bader charge is not an oxidation state: in a salt it's usually smaller, and in an alloy it also counts how the atoms share the space.", "Our own script averages the atoms' charges, and gives any maximum of the density on a bond between two like atoms of a non-metal or metalloid to those atoms.", "Electrons between the atoms, as in an electride, count as an atom's unless the density has a maximum there.", "The values leave out spin–orbit coupling."], "structure": {"cell": {"a": 3.7, "b": 6.686, "c": 5.124}, "sites": [["Hf", "2a", 0, 0.0751, 0], ["Ti", "2a", 0, 0.5748, 0.2468], ["Si", "2a", 0, 0.22, 0.5146], ["Si", "2a", 0, 0.6927, 0.732]], "relaxed_in": "r²SCAN", "starting_structure": "a calculated one from the Open Quantum Materials Database"}, "values": {"mean_charges_e": {"Hf": 1.37, "Ti": 1.25, "Si": -1.31}, "charges_of_unlike_sites_e": {"Si1": -1.33, "Si2": -1.28}, "mean_basin_volumes_Å3": {"Hf": 14.4, "Ti": 10.8, "Si": 19.1}}, "ground_state": {"method": "r²SCAN", "program": "our DFT code", "energy_above_hull_meV_per_atom": 11, "magnetic_order": "none"}, "run_times": {"this_property": ["Our DFT code, r²SCAN single point with Bader charges (8 atoms, 700 k-points): 45 s on 4 vCPUs (AMD EPYC)."]}}